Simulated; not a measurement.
{"formula": "KCoC4O4", "space_group": "C2/c", "property": "band gap", "method": {"name": "HSE06, without phonons or spin–orbit coupling, but for the values that name the coupling", "program": "dft", "known_error": "In our tests on eight compounds of Cr, Fe, Co or Ni without moments, HSE06's gap was always wider than the measured one, by 0.5 to 2.3 eV, about as much as it lay above plain r²SCAN's."}, "notes": ["If this gap lies between the filled and the empty d levels of Co, HSE06 may overstate it, since in pyrite it sets such levels over 1 eV farther apart than GW does (Zhang and Jiang, 2021, Front. Chem. 9, 747972).", "HSE06's band edges were sought on its k-mesh, at points where the ground state's bands lie at or near their edges, and where its own levels pointed to a narrower gap. So a place that symmetry doesn't fix is usually taken from those bands, and is only rough.", "Coordinates of k are in the reciprocal axes of the conventional cell."], "values": {"band_gap_eV": 4.99, "gap_type": "indirect, but nearly direct", "valence_top_at": "zone-boundary point k = (0.5, 0.5, 0)", "conduction_bottom_at": "near k = (1, 0.39, 0)", "least_direct_gap_eV": 5.0, "least_direct_gap_at": "near k = (0.67, 0.44, 0)", "band_gap_with_spin_orbit_eV": 4.99}, "structure": {"cell": {"a": 21.494, "b": 5.747, "c": 14.009, "beta": 125.97}, "sites": [["K", "8f", 0.1762, 0.0626, 0.065], ["Co", "8f", 0.1213, 0.3062, 0.2546], ["C", "8f", 0.033, 0.1772, 0.1466], ["C", "8f", 0.1047, 0.4795, 0.3397], ["C", "8f", 0.149, 0.4943, 0.6933], ["C", "8f", 0.1847, 0.0837, 0.3398], ["O", "8f", 0.0262, 0.0944, 0.4223], ["O", "8f", 0.0938, 0.4002, 0.8946], ["O", "8f", 0.1681, 0.35, 0.6572], ["O", "8f", 0.2247, 0.0684, 0.8998]], "relaxed_in": "r²SCAN", "starting_structure": "a measured one from the Crystallography Open Database"}, "ground_state": {"method": "r²SCAN", "program": "dft", "energy_above_hull_meV_per_atom": 272, "band_gap_eV": 4.07, "magnetic_order": "none"}, "notes_on_the_results": {"notes": ["At their nearest, the two edges' k-points lie 0.22 Å⁻¹ apart.", "Spin–orbit coupling doesn't change the gap in r²SCAN on this structure, and so is taken not to change HSE06's."]}, "run_times": {"this_property": ["HSE06 single point with band energies (40 atoms, 10 k-points, bands at 6 k-points): 36 s on 32 vCPUs (AMD EPYC).", "r²SCAN+SOC single point with band energies (40 atoms, 24 k-points, with a search for the band edges over many further k-points): 45 s on 16 vCPUs (AMD EPYC).", "Together these used 31 vCPU-minutes.", "Of these, the runs added for a study of the band edges with spin–orbit coupling (methods run: r²SCAN+SOC) used 12 vCPU-minutes.", "A calculation may also rest on runs that weren't added for it."]}}